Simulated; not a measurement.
{"formula": "La8Ir2In", "space_group": "C2/m", "property": "Mössbauer parameters", "of": {"nucleus": "193Ir"}, "method": {"name": "r²SCAN", "program": "dft", "known_error": "These runs use the DFT code's usual PAW data, as the ground state did."}, "notes": ["The hyperfine field rests on the calculated magnetic order, leaves out its orbital and dipolar parts, which can be as large, and isn't given as a value. It has hardly been tested at this nucleus, and may be several times off.", "Spin–orbit coupling is left out, which can move the gradients at and beside Ir and In. In our tests it moved some heavy elements' by next to nothing, and Bi's in Bi₂Se₃ by over half.", "The gradients are those of the magnetic state, whose order, uneven filling of the orbitals or slight distortion can give a site a gradient or an asymmetry that the structure's symmetry forbids.", "Where the asymmetry is near 1, the signs and Vzz's axis say little."], "caution": "The crystal's structure or ground state is in some doubt; see the notes after the results.", "structure": {"cell": {"a": 8.961, "b": 14.241, "c": 5.702, "beta": 102.96}, "sites": [["La", "4g", 0, 0.253, 0], ["La", "4i", 0.4021, 0, 0.2071], ["La", "8j", 0.2023, 0.1246, 0.5487], ["Ir", "4h", 0, 0.292, 0.5], ["In", "2a", 0, 0, 0]], "relaxed_in": "r²SCAN", "starting_structure": "a calculated one from the Alexandria database"}, "values": {"sites": {"Ir": {"isomer_shift_mm_per_s": 2.82, "quadrupole_splitting_mm_per_s": 2.67, "Vzz_1e21_V_per_m2": 15.1, "asymmetry": 0.97, "contact_hyperfine_field_T": null}}}, "ground_state": {"method": "r²SCAN", "program": "dft", "energy_above_hull_meV_per_atom": 89, "magnetic_order": "antiferromagnetic", "kind_of_order_is_decided_in_this_method": false}, "notes_on_the_results": {"notes": ["The parameters are for atoms at rest. Velocities are for the γ ray of 73 keV. The splitting has the sign of eQVzz, for the ground level's tabulated quadrupole moment Q of +751 mb (Stone, IAEA, INDC(NDS)-0833, 2021).", "At Ir the asymmetry is so near 1 that the quadrupole splitting and Vzz have no sign.", "At Ir the calculation gives a contact hyperfine field of size 6.5 T.", "The isomer shift is against Ir metal, from the density at the nucleus by a straight line that is fitted to the measured shifts of 7 sites. So few sites make the known error itself unsure, and five of them are complex ions, which we calculated in salts of our own choice.", "The remaining notes are on the crystal's structure and ground state.", "The magnetic order is undecided, since the lowest states are too close to rank with confidence. DFT often gives a metal weak moments that the real one lacks, so this one's may not be real."]}, "run_times": {"this_property": ["r²SCAN single point with electric field gradients (22 atoms, 308 k-points, spin-polarised): 5.5 min on 60 vCPUs (Intel Xeon).", "r²SCAN single point with electric field gradients on a coarser k-mesh as a check (22 atoms, 144 k-points, spin-polarised): 3.5 min on 16 vCPUs (Intel Xeon).", "Together these used 6.5 vCPU-hours."]}}